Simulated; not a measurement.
{"formula": "RbSiH3", "space_group": "P2_1/m", "property": "electric field gradients and quadrupole couplings", "method": {"name": "r²SCAN", "program": "dft", "known_error": "In our tests on 74 crystals, 83 quadrupole couplings of various elements lay typically 10% from the measured ones, and within 25% four times in five, though small ones can be far off."}, "notes": ["The gradients are for atoms at rest. Vzz is the tensor's principal value of largest size. A coupling is the size of eQVzz/h, for the isotope's tabulated quadrupole moment Q (Stone, IAEA, INDC(NDS)-0833, 2021). A site's number counts its element's sites in the structure's order.", "Our tests had no ²H.", "The remaining notes are on the crystal's structure and ground state.", "The gap in r²SCAN is typically 20 to 30% too narrow, by our tests."], "structure": {"cell": {"a": 4.946, "b": 5.512, "c": 7.106, "beta": 109.05}, "sites": [["Rb", "2e", 0.1119, 0.25, 0.2481], ["Si", "2e", 0.4293, 0.25, 0.8165], ["H", "2e", 0.131, 0.25, 0.838], ["H", "4f", 0.3535, 0.0463, 0.6589]], "relaxed_in": "r²SCAN", "starting_structure": "a calculated one from the Open Quantum Materials Database"}, "values": {"sites": {"Rb": {"Vzz_1e21_V_per_m2": -1.56, "asymmetry": 0.1, "Vzz_axis": "at 64° to the line to its nearest atom, an H", "isotope": "87Rb", "quadrupole_coupling_size_MHz": 5.05, "highest_NQR_line_MHz": 2.53}, "Si": {"Vzz_1e21_V_per_m2": -6.31, "asymmetry": 0.08}, "H1": {"Vzz_1e21_V_per_m2": 1.2, "asymmetry": 0.12, "isotope": "2H", "quadrupole_coupling_size_MHz": 0.083, "highest_NQR_line_MHz": 0.065}, "H2": {"Vzz_1e21_V_per_m2": 1.17, "asymmetry": 0.07, "isotope": "2H", "quadrupole_coupling_size_MHz": 0.081, "highest_NQR_line_MHz": 0.062}}}, "ground_state": {"method": "r²SCAN", "program": "dft", "energy_above_hull_meV_per_atom": 42, "magnetic_order": "none"}, "run_times": {"this_property": ["r²SCAN single point with electric field gradients (10 atoms, 200 k-points): 7 s on 4 vCPUs (AMD EPYC)."]}}